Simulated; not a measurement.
{"material": "amorphous Si₈₉Ca₁₁ oxynitride with 59% N", "nominal_atomic_percent": {"Ca": 4.47, "N": 35.01, "O": 24.33, "Si": 36.19}, "how_its_cells_were_made": "The learned potential PET-MAD-S 1.6 cooled 6 melts of about 100 atoms (starting temperature 3700 to 4000 K) at 81 to 88 K/ps, with its pressure corrected to DFT's, to 45% of their starting temperature, and then to 300 K in a few ps. VASP, in r²SCAN+rVV10 without spin, then relaxed each glass's atoms and volume at 0 K. Springs kept the hot anions from pairing. So fast a quench leaves more disorder than a real glass has, and the composition may really crystallise or unmix.", "cell": "Number 3 of 6. One cell's values scatter about the glass's.", "atoms_in_the_cell": {"Ca": 5, "N": 36, "O": 25, "Si": 37}, "structure": {"method": "A learned potential's quench, last relaxed in r²SCAN+rVV10 by our DFT code.", "cubic_cell_side_angstrom": 10.826, "positions_angstrom": {"Ca": [[10.05, 3.59, 2.0], [3.47, 1.14, 9.21], [4.3, 7.51, 2.35], [4.1, 8.18, 9.25], [6.5, 10.39, 3.36]], "N": [[3.45, 6.34, 7.76], [10.7, 1.22, 1.62], [2.64, 5.97, 1.96], [10.32, 0.78, 9.69], [10.3, 8.88, 9.41], [5.38, 2.07, 8.33], [0.83, 3.33, 5.95], [9.93, 10.69, 3.47], [2.62, 4.82, 10.22], [7.09, 5.98, 7.3], [2.97, 4.92, 5.36], [8.63, 10.26, 0.38], [10.06, 8.08, 1.05], [1.97, 7.63, 10.54], [3.74, 2.24, 5.98], [7.87, 7.49, 9.88], [8.36, 8.72, 3.69], [6.14, 8.57, 6.83], [7.95, 4.24, 2.89], [3.55, 3.46, 3.25], [1.54, 2.02, 10.19], [10.73, 4.27, 10.75], [0.8, 5.51, 8.42], [5.84, 2.92, 1.61], [9.18, 5.22, 8.28], [9.42, 7.47, 7.4], [4.03, 9.75, 2.31], [7.93, 0.6, 8.33], [9.02, 4.31, 5.52], [9.31, 9.93, 6.34], [6.51, 0.49, 5.98], [5.01, 6.59, 5.26], [0.5, 6.22, 5.84], [2.0, 0.48, 3.75], [7.61, 1.97, 10.37], [1.56, 1.16, 7.58]], "O": [[9.13, 1.69, 6.08], [7.97, 1.24, 2.17], [9.51, 6.32, 3.28], [4.38, 10.73, 7.22], [5.3, 7.35, 0.21], [7.27, 6.14, 4.71], [4.71, 1.17, 3.48], [5.56, 3.97, 4.97], [3.7, 1.41, 1.1], [10.51, 2.33, 3.92], [0.99, 4.7, 3.62], [5.96, 0.26, 1.06], [7.6, 3.21, 7.72], [0.87, 8.65, 7.07], [2.63, 3.61, 7.94], [7.55, 7.42, 1.65], [4.06, 10.15, 10.3], [4.52, 9.86, 4.8], [6.88, 5.2, 0.45], [10.44, 3.03, 8.34], [1.24, 10.12, 0.33], [0.19, 8.6, 4.57], [2.65, 7.65, 5.37], [5.57, 5.47, 2.73], [1.68, 3.42, 1.59]], "Si": [[8.98, 7.69, 2.47], [2.49, 5.15, 8.49], [1.08, 7.84, 5.65], [10.54, 6.18, 7.35], [1.48, 3.61, 10.82], [6.64, 4.43, 1.89], [0.64, 8.62, 10.78], [6.82, 6.84, 0.3], [6.83, 1.65, 1.01], [0.52, 1.73, 8.73], [1.27, 4.81, 5.23], [10.07, 2.82, 5.44], [3.5, 6.39, 6.09], [6.98, 2.06, 8.72], [3.95, 3.55, 4.92], [4.34, 10.67, 0.95], [5.81, 5.43, 4.33], [10.18, 8.97, 7.63], [8.12, 4.54, 7.05], [2.29, 6.18, 0.38], [2.15, 2.5, 6.79], [5.07, 1.42, 6.83], [0.61, 0.78, 0.17], [8.23, 6.74, 8.38], [9.6, 9.45, 4.6], [8.21, 0.43, 6.65], [5.41, 9.92, 6.21], [3.55, 10.71, 3.65], [9.04, 8.66, 10.58], [4.38, 2.3, 2.32], [10.46, 4.45, 9.14], [8.67, 0.62, 9.88], [8.55, 5.24, 4.07], [2.31, 4.48, 2.64], [9.27, 0.23, 1.91], [6.34, 7.08, 6.23], [0.48, 0.92, 3.32]]}}, "density": {"method": "The volume that VASP's r²SCAN+rVV10 gave after the learned potential's quench.", "known_error": "It was 4% from the measured density (root mean square) in 45 oxide glasses and dense films.", "g_per_cm3": 2.81}, "thermal_conductivity": {"method": "Calculated by the harmonic theory of Allen and Feldman, in r²SCAN+rVV10 without spin, by our plane-wave PAW DFT code. That relaxed the cell's atoms again at its volume, to 0.003 eV/Å, and found its force constants by perturbation theory, at 500 eV and Γ. They were interpolated to 4×4×4 wavevectors, with the long-ranged forces of the Born charges. A mode's diffusivity sums its couplings to the others by the heat flux, and we gave that sum's delta function a Gaussian's standard deviation of 1.6 meV, which is four spacings of the lower half of the modes. The modes have Bose–Einstein statistics, and the structure is frozen at every temperature. Anharmonicity, the long free paths of sound waves, any electrons' heat and a film's interfaces are left out.", "known_error": "It usually reads low, and it failed its check on films. For about 55 bulk oxide glasses at room temperature, it gave a median 0.8 of the measured value, and 0.65 to 1.1 for eight in ten. About a quarter of those were measured as diffusivities, which we multiplied by our own heat capacities. For 19 oxide and nitride films the median was 0.8 too, but that range was 0.5 to 1.6, and it predicted the changes between one laboratory's films no better than assuming none. In–Zn and In–Ga–Zn oxides read 0.45 to 0.75, and no oxide of Hf or Zr could be checked. Other temperatures are nearly unchecked, and the cold values can be much lower still, as Si₃N₄'s was at 100 K.", "at_300_k_w_per_m_k": 1.01, "along_x_y_and_z_at_300_k_w_per_m_k": [0.977, 1.0, 1.06], "by_temperature_w_per_m_k": {"100 K": 0.413, "150 K": 0.635, "200 K": 0.799, "250 K": 0.921, "300 K": 1.01, "400 K": 1.14, "500 K": 1.22, "600 K": 1.27}}, "dielectric_response": {"method": "Perturbation theory in r²SCAN+rVV10 by our DFT code, on a shifted 2×2×2 mesh, with the ions' part from the harmonic modes at Γ. One soft mode can dominate that part in a cell.", "known_error": "These weren't themselves checked against measurements. In 356 oxide cells both constants were a median 2% above those of a method in VASP, whose static constant erred by about 25% against measured oxides. That one was 1.6 to 1.8 times too high for five of nine films with much La or Zr, and only 0.4 to 0.6 of the four highest measured constants, those of Nb₂O₅, SrTa₂O₆, LaLuO₃ and a bismuth borate.", "electronic_dielectric_constant": 3.35, "static_dielectric_constant": 7.58, "mean_born_charges_e": {"Ca": 2.45, "N": -2.23, "O": -1.93, "Si": 3.15}}, "run_times": ["r²SCAN+rVV10 relaxation, perturbation theory with a field and Allen–Feldman sums in our DFT code (103 atoms): 374 s on 16 vCPUs (AMD EPYC)."]}